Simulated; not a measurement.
{"formula": "RbPSe6", "space_group": "Pca2_1", "property": "relaxed structure and ground state", "method": {"name": "r²SCAN+D3", "program": "dft", "in_general": "The crystal is relaxed with density functional theory in a plane-wave PAW code, using r²SCAN+D3, with spin. That is r²SCAN, a meta-GGA functional, with the D3(BJ) correction for dispersion forces. DFT starts from a learned potential's guess (PET-MAD or PET-OMat) where that lies near the starting structure, and from the starting structure too where the guess goes far. A few collinear magnetic orders are tried wherever a moment survives, and the relaxation keeps the starting symmetry unless such an order lowers it. All this is at 0 K, for perfectly ordered crystals, without zero-point energy, spin–orbit coupling or a Hubbard U. D3 adds an attraction between pairs of atoms, whose strength goes by their elements and their numbers of neighbours. It is used with Becke–Johnson damping and without its three-body term. D4 has one, but its pair terms differ too, since they depend on charges and have other fitted numbers. In the binding between layers, chains or molecules, that difference outweighed the triples in about half of 38 crystals that we compared. For some elements the pairs' strength can change abruptly with the number of neighbours, which put steps of up to 75 meV per atom in the energies of their measured crystals as we scaled the cells. Such steps turned up with Cr, Mn, Fe, Co, Ni, Ge, Mo, Tc, Ru, Pd, In, Sn, W, Re, Tl and Pb, though seldom with some of them."}, "structure": {"cell": {"a": 11.809, "b": 6.858, "c": 11.43}, "sites": [["Rb", "4a", 0.1318, 0.1872, 0], ["P", "4a", 0.1663, 0.7724, 0.3092], ["Se", "4a", 0.0839, 0.6748, 0.1352], ["Se", "4a", 0.1042, 0.2558, 0.6885], ["Se", "4a", 0.1249, 0.075, 0.3385], ["Se", "4a", 0.1295, 0.9333, 0.6099], ["Se", "4a", 0.1358, 0.5641, 0.4472], ["Se", "4a", 0.1458, 0.736, 0.7794]], "relaxed_in": "r²SCAN+D3", "starting_structure": "a measured one from the Crystallography Open Database", "before_relaxation": {"space_group": "Pca2_1", "cell": {"a": 11.776, "b": 6.858, "c": 11.46}, "sites": [["Rb", "4a", 0.1322, 0.19, 0], ["P", "4a", 0.166, 0.7753, 0.3067], ["Se", "4a", 0.0851, 0.679, 0.1334], ["Se", "4a", 0.103, 0.256, 0.6888], ["Se", "4a", 0.126, 0.0779, 0.3351], ["Se", "4a", 0.1291, 0.9362, 0.6114], ["Se", "4a", 0.1344, 0.5654, 0.4426], ["Se", "4a", 0.1461, 0.7378, 0.7781]]}}, "values": {"volume_Å3_per_atom": 28.93, "density_g_per_cm3": 4.23, "formation_energy_eV_per_atom": -0.421, "band_gap_eV": 2.14, "least_direct_gap_eV": 2.16, "magnetic_order": "none"}, "measured": ["Measured at an unlisted temperature: a = 11.776 Å, b = 6.858 Å and c = 11.460 Å (Chung et al., Inorganic Chemistry, 2004; COD 4310931). The relaxed volume is the same. In the measured cell, the relaxed fractional coordinates put every atom within 0.04 Å of its measured place."], "notes_on_the_results": {"notes": ["Relaxed RbPSe₆: space group Pca2_1, 32 atoms in the primitive cell, 28.93 Å³ per atom, 4.23 g/cm³", "Neighbours: Rb has 12 Se at 3.43 to 4.00 Å [3 more Se at 4.53 to 4.65 Å]. P has 4 Se (2 at 2.16, 1 at 2.26 and 1 at 2.31 Å). Se1 has 1 P at 2.31 Å, 1 Se at 2.35 Å (P–Se–Se 97°) and 2 Rb at 3.73 and 3.88 Å. Se2 and Se4 have 2 Se at 2.35 to 2.41 Å (102 to 103° apart) and 2 Rb at 3.43 to 3.82 Å. Se3 has 1 P at 2.16 Å and 3 Rb (1 at 3.50, 1 at 3.95 and 1 at 3.98 Å). Se5 has 1 P at 2.16 Å and 2 Rb at 3.64 and 3.82 Å. Se6 has 1 P at 2.26 Å, 1 Se at 2.37 Å (P–Se–Se 98°) and 1 Rb at 4.00 Å. The shortest Rb–P distance is 4.15 Å.", "Formation energy: −0.421 eV per atom, from bcc Rb (space group Im-3m), black P (space group Cmce; measured enthalpies usually start from red P or else from white P, which lies higher) and trigonal Se (space group P3_121).", "Magnetism: no moments survive from a start with parallel spins.", "Band gap (r²SCAN+D3): 2.14 eV, indirect, from a point near k = (0.5, 0.09, 0.27) to the zone-boundary point k = (0.5, 0, 0). At their nearest, the two edges' k-points lie 0.17 Å⁻¹ apart. The least direct gap is 2.16 eV, at a point near k = (0.35, 0.13, 0.04). Here k is in the reciprocal axes of the conventional cell."]}, "run_times": {"this_calculation": ["The learned potential PET-MAD, first guess at the structure, which DFT may not use (32 atoms): 13 s on 4 vCPUs (AMD EPYC).", "r²SCAN+D3 single point, 2 runs (32 atoms): 38 s (54 k-points) and 62 s (12 k-points, spin-polarised) on 16 vCPUs (Intel Xeon).", "r²SCAN+D3 relaxation (32 atoms, 12 k-points, 11 steps): 47 s on 16 vCPUs (AMD EPYC).", "r²SCAN+D3 single point with band energies, 6 runs (32 atoms, 12 k-points): from 21 s (bands at 13 k-points) to 57 s (bands at 17 k-points) on 16 vCPUs, summing to 3.3 min.", "s-dftd3, D3 dispersion energies at several volumes (32 atoms): 1 s on 4 vCPUs (AMD EPYC).", "Together these used 93 vCPU-minutes."]}}